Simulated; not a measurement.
{"subject": "Diffusion of one Au adatom on Ti(0001) under 3% of biaxial compression", "series": ["Adatoms on Ti(0001) under 3% of biaxial compression, in which the adatom changes", "Au adatoms on Ti(0001), under strain, in which the biaxial strain changes"], "substrate": "The cell has Ti₆₄ and one adatom, in 11.26 × 11.26 Å at 60°, and is 22.2 Å high. It was cut from the hcp crystal (a = 2.901 Å in PBEsol, and r²SCAN+rVV10's c/a of 1.580), with close-packed rows along x, and its lowest 32 atoms are held. In PBEsol the slab's moments of over 0.3 μB are all parallel. The clean slab was relaxed in each semilocal method, also from one random shake, after which it distorted by up to 0.34 Å in PBEsol (which lowers the cell by 0.03 eV). Each method keeps its own lowest structure, and the others' began from r²SCAN+rVV10's. No other reconstruction was tried, whatever the real face does.", "method": {"PBEsol": "Plane-wave PAW in the DFT code, with a cutoff of 420 eV (the middle of a smooth one), 3 × 3 k-points centred on Γ, Gaussian smearing of 0.15 eV extrapolated to zero, and a dipole correction. Spin is collinear, with a free moment. Each site and saddle is converged to 0.03 eV/Å on DFT's own forces, and each saddle's DFT curvature along its path is negative or nearly zero, unless a doubt says otherwise. Forces had an SCF tolerance of 1e-6 eV an atom, which is looser than the default. Each energy had the default, and the program's search for lower electronic states. In a magnetic slab that search keeps the order of the slab's moments.", "r²SCAN+rVV10": "Converged in the same way at its own lattice constant (+0.9%), with a cutoff of 450 eV. PBEsol's points didn't give its barriers, so it had a search of its own, from those paths.", "RPBE": "Converged in the same way at its own lattice constant (+2.3%), with a cutoff of 420 eV. PBEsol's points didn't give its barriers, so it had a search of its own, from those paths.", "search": "The learned potential PET-MAD-S v1.6.0, corrected to this case's 191 PBEsol points, proposed the structures. From 25 unlike places it found 15 sites and traced 54 paths between sites, and 6 exchanges with one surface atom, of which DFT followed the lowest if it came within about 0.6 eV of the hops. Every energy here is DFT's, but which sites a saddle joins, and the stability of each point in other directions, rest on that corrected potential. An exchange that DFT didn't follow can still end far below the adatom's lowest site.", "left_out": "The energies have no zero-point or thermal part, and no spin–orbit coupling. The cell is neutral, and the surface has no defects but those named."}, "known_errors": ["No measurement on a strained, capped, alloyed or partly covered metal was compared. Against 87 measured barriers on flat faces, mostly of metals, r²SCAN+rVV10's median error is 26% (0.08 eV), more often too high than too low, which misses our mark of 20%. Between cases that share an adatom or a substrate and differ by over 0.1 eV, it has the right order in 169 of 186 pairs, with a mean error of 47% of the mean difference. The measurements have errors too, and those of different laboratories sometimes differ severalfold. On the 67 that all three have, the median errors are 25% in r²SCAN+rVV10, 26% in PBEsol and 19% in RPBE.", "Against 26 measured adsorption energies of metal atoms, nearly all on metals, r²SCAN+rVV10's median error is 26% (0.53 eV; always guessing the measured median gives 15%), and it binds too strongly in 21. That misses our mark of 10%.", "A harder search from other starts, begun on another potential, was made for 24 random cases of this sort. It changed none of 31 barriers by over 0.03 eV, and 2 more had a value in only one of the searches. Rearranged structures are only met by chance, and it met one over 0.1 eV below the usual search's lowest in 1 of those cases. In one its lowest site was 1.6 eV (20%) higher.", "In 15 random cases on flat metals, two more layers with a finer k-mesh and more vacuum changed barriers by a mean of 0.01 eV (2% of their mean size) and at most 0.03 eV, and adsorption energies by a mean of 0.04 eV (1% or less of their mean size) and at most 0.14 eV. In 1 case the larger cell gave no barrier. In one more the two cells' lowest sites were unlike structures, 2.8 eV apart.", "In 11 random cases on flat metals, a wider cell changed barriers by a mean of 0.01 eV (3% of their mean size) and at most 0.07 eV, and adsorption energies by a mean of 0.04 eV (1% of their mean size) and at most 0.11 eV. In one more the two cells' lowest sites were unlike structures, 1.1 eV apart."], "meanings": "An adsorption energy is from the clean slab and the free atom, and is negative where the atom binds. A barrier for hopping is the highest saddle on the lowest route that was found from the adatom's lowest site to a copy of it, less that site's energy. A structure counts as rearranged, and not as a site, if an atom of the slab has left its place, or if the adatom lies over 2 Å below where it would touch the slab from above (by covalent radii).", "doubts": ["Some of these results are doubtful; see the notes after them."], "energies_eV": {"barrier for hopping, in the easiest direction": {"PBEsol": 0.092, "r²SCAN+rVV10": 0.05}, "adsorption energy": {"PBEsol": -4.74, "r²SCAN+rVV10": -4.445, "RPBE": -3.651}}, "agreement_between_methods": ["The barrier for hopping spans 0.042 eV among these 3 methods, or 60% of their mean size.", "The adsorption energy spans 1.089 eV among these 3 methods, or 25% of their mean size.", "They agree on the sign of each energy that more than one of them gives."], "rates_per_second": {"about": "At 25, 100, 250 and 400 °C, for crossing one copy of that saddle from the site that its barrier counts from, by transition-state theory with no tunnelling or recrossing. Every method takes PBEsol's prefactors, which treat the adatom alone, on a held slab, as a quantum harmonic oscillator. The prefactors haven't been checked against measurements, and an error of 0.1 eV in a barrier changes a rate 49-fold at 25 °C and 5.6-fold at 400 °C.", "hopping, in the easiest direction": {"prefactor": "1.5e12, 1.5e12, 1.5e12, 1.5e12 (from vibrations of 1.4, 1.7 and 3.4 THz at the site, and 1.6 and 3.3 THz across the saddle)", "note": "The barrier is under 3 kT from 25 °C in r²SCAN+rVV10 and RPBE, and from 100 °C in PBEsol. The motion is then no longer by separate hops, and the rate is only a scale.", "PBEsol": "4.2e10, 8.6e10, 1.9e11, 3.1e11", "r²SCAN+rVV10": "2.1e11, 3.2e11, 4.9e11, 6.3e11", "RPBE": "1.0e11, 1.8e11, 3.2e11, 4.5e11", "fastest_over_slowest": "5.1, 3.7, 2.5, 2.1"}}, "routes_in_PBEsol": {"barrier for hopping, in the easiest direction": "Routes of this height span the whole plane. On the corrected potential one of them has 7 moves, of 2.7, 0.1, 2.8, 0.1, 2.8, 0.1 and 2.8 Å, and advances by (5.6, 9.8) Å. A move of under 0.3 Å is the surface's own rearrangement, such as a dimer's flip."}, "sites_and_saddles_in_PBEsol": {"lowest site": {"place": "an fcc hollow (above no atom of the second layer)", "nearest_neighbours_A": "1 Ti at 2.58, 1 Ti at 2.60, 1 Ti at 2.62", "height_over_the_clean_slab's_outermost_atom_A": 1.54, "most_displaced_atom_of_the_slab": "Ti, by 0.42 Å", "adatom's_Hirshfeld_moment_muB_along_the_top_layer's": 0.0, "change_in_the_work_function_eV": -0.05, "atoms_around_the_adatom_A": "Au 0.00 0.00 0.00; Ti 1.38 0.87 -1.99; Ti -0.20 -1.72 -1.93; Ti -1.59 0.85 -1.90; Ti 2.64 -1.53 -1.75; Ti -0.15 3.24 -1.66; Ti -2.92 -1.65 -1.76"}, "saddle of the hop": {"energy_over_the_lowest_site_eV": 0.092, "place": "0.2 Å from an hcp hollow (above an atom of the second layer)", "nearest_neighbours_A": "1 Ti at 2.58, 1 Ti at 2.62, 1 Ti at 2.65", "height_over_the_clean_slab's_outermost_atom_A": 1.59, "most_displaced_atom_of_the_slab": "Ti, by 0.38 Å", "adatom's_Hirshfeld_moment_muB_along_the_top_layer's": 0.0, "change_in_the_work_function_eV": -0.04, "adatom's_rough_share_of_the_motion_along_the_path": 0.58, "atoms_around_the_adatom_A": "Au 0.00 0.00 0.00; Ti 1.39 -0.72 -2.04; Ti -1.59 -0.72 -1.95; Ti -0.18 1.82 -1.91; Ti -0.13 -3.10 -1.72; Ti 2.71 1.71 -1.85; Ti -2.95 1.79 -1.89; Ti -0.17 0.16 -4.15"}, "other site 1": {"energy_over_the_lowest_site_eV": 0.001, "place": "an fcc hollow (above no atom of the second layer)", "nearest_neighbours_A": "1 Ti at 2.58, 2 Ti at 2.60", "height_over_the_clean_slab's_outermost_atom_A": 1.53, "most_displaced_atom_of_the_slab": "Ti, by 0.39 Å", "adatom's_Hirshfeld_moment_muB_along_the_top_layer's": 0.0, "change_in_the_work_function_eV": -0.05, "atoms_around_the_adatom_A": "Au 0.00 0.00 0.00; Ti 1.45 0.82 -1.98; Ti -1.54 0.84 -1.92; Ti -0.12 -1.74 -1.93; Ti 2.72 -1.58 -1.74; Ti -0.09 3.18 -1.69; Ti -2.85 -1.67 -1.75"}, "other site 2": {"energy_over_the_lowest_site_eV": 0.001, "place": "an fcc hollow (above no atom of the second layer)", "nearest_neighbours_A": "1 Ti at 2.58, 1 Ti at 2.60, 1 Ti at 2.61", "height_over_the_clean_slab's_outermost_atom_A": 1.53, "most_displaced_atom_of_the_slab": "Ti, by 0.52 Å", "adatom's_Hirshfeld_moment_muB_along_the_top_layer's": 0.0, "change_in_the_work_function_eV": -0.04, "atoms_around_the_adatom_A": "Au 0.00 0.00 0.00; Ti 0.03 -1.66 -1.98; Ti -1.41 0.99 -1.94; Ti 1.53 0.91 -1.91; Ti -2.68 -1.56 -1.74; Ti 2.86 -1.52 -1.68; Ti 0.02 3.31 -1.76"}, "other site 3": {"energy_over_the_lowest_site_eV": 0.001, "place": "an fcc hollow (above no atom of the second layer)", "nearest_neighbours_A": "1 Ti at 2.58, 2 Ti at 2.61", "height_over_the_clean_slab's_outermost_atom_A": 1.53, "most_displaced_atom_of_the_slab": "Ti, by 0.16 Å", "adatom's_Hirshfeld_moment_muB_along_the_top_layer's": 0.0, "change_in_the_work_function_eV": -0.04, "atoms_around_the_adatom_A": "Au 0.00 0.00 0.00; Ti -1.44 0.80 -1.99; Ti 1.55 0.81 -1.93; Ti 0.14 -1.76 -1.92; Ti 0.10 3.16 -1.67; Ti -2.70 -1.60 -1.75; Ti 2.88 -1.69 -1.74"}}, "in_the_other_searches": {"r²SCAN+rVV10": {"lowest site": {"place": "an fcc hollow (above no atom of the second layer)", "nearest_neighbours_A": "3 Ti at 2.62", "size_of_the_adatom's_moment_muB": 0.21}, "saddle of the easiest hop": {"place": "an hcp hollow (above an atom of the second layer)", "nearest_neighbours_A": "1 Ti at 2.62, 1 Ti at 2.63, 1 Ti at 2.66", "size_of_the_adatom's_moment_muB": 0.23}}, "RPBE": {"lowest site": {"place": "an fcc hollow (above no atom of the second layer)", "nearest_neighbours_A": "3 Ti at 2.68", "size_of_the_adatom's_moment_muB": 0.06}, "saddle of the easiest hop": {"place": "0.3 Å from an hcp hollow (above an atom of the second layer)", "nearest_neighbours_A": "2 Ti at 2.66, 1 Ti at 2.77", "size_of_the_adatom's_moment_muB": 0.07}}}, "clean_surface": {"work_function_eV": {"PBEsol": 4.47, "r²SCAN+rVV10": 4.09, "RPBE": 4.13}, "top_layer's_d_band_centre_from_the_Fermi_level_eV": {"PBEsol": {"Ti": 1.12}}, "largest_Hirshfeld_moment_of_an_atom_muB": {"PBEsol": 0.34, "r²SCAN+rVV10": 1.49, "RPBE": 1.03}}, "free_atom": {"moment_muB": {"PBEsol": 1.0, "r²SCAN+rVV10": 1.0, "RPBE": 1.0}}, "notes_on_the_results": {"doubts": ["At the other site 1 an atom far from the adatom has moved by 0.4 Å, so its energy probably depends on the cell's size.", "At the other site 2 an atom far from the adatom has moved by 0.5 Å, so its energy probably depends on the cell's size.", "For the lowest site, saddle of the hop, other site 1, other site 2, other site 3 and clean slab, the program warned in PBEsol that it couldn't confirm the electronic state as the lowest.", "For the lowest site and saddle of the hop, the program warned in RPBE that it couldn't confirm the electronic state as the lowest.", "The clean slab takes another structure in PBEsol than in r²SCAN+rVV10, so their values are for unlike surfaces."]}, "run_times": ["r²SCAN+rVV10 relaxation of a bulk metal in the DFT code (2 atoms): 12 s on 8 vCPUs (AMD EPYC).", "r²SCAN+rVV10 relaxation of a clean slab (64 atoms): 1,683 s on 16 vCPUs (AMD EPYC).", "PBEsol relaxation of a bulk metal in the DFT code (2 atoms): 9 s on 8 vCPUs (AMD EPYC).", "PBEsol relaxation of a clean slab, 2 runs (64 atoms): 147 to 1,317 s each on 16 vCPUs (Intel Xeon).", "search for sites and paths on the learned potential PET-MAD-S v1.6.0 (65 atoms): 603 s on 8 vCPUs (Intel Xeon).", "PBEsol single points that steer the search in the DFT code, 42 runs (65 atoms): 13 to 30 s each on one H100.", "search for sites and paths on the learned potential PET-MAD-S v1.6.0, corrected to the DFT points so far, 3 runs (65 atoms): 216 to 1,669 s each on 8 vCPUs (AMD EPYC, Intel Xeon).", "search for sites and paths on the learned potential PET-MAD-S v1.6.0, corrected to the DFT points so far, 13 runs (65 atoms): 545 to 2,430 s each on 16 vCPUs (AMD EPYC, Intel Xeon).", "PBEsol points that settle a minimum, and its search for lower states, in the DFT code, 16 runs (65 atoms): 41 to 101 s each on one H100.", "PBEsol points that settle a saddle, and its search for lower states, in the DFT code, 13 runs (65 atoms): 51 to 134 s each on one H100.", "PBEsol single point of a clean slab, with the search for lower states, in the DFT code (64 atoms): 694 s on 16 vCPUs (Intel Xeon).", "PBEsol states of a free atom in the DFT code (1 atoms): 10 s on 8 vCPUs (AMD EPYC).", "PBEsol single points for the adatom's vibrations in the DFT code, 2 runs (65 atoms): 28 to 32 s each on one H100.", "r²SCAN+rVV10 single point of a clean slab, with the search for lower states, in the DFT code (64 atoms): 656 s on 16 vCPUs (Intel Xeon 6975P-C).", "r²SCAN+rVV10 states of a free atom in the DFT code (1 atoms): 21 s on 8 vCPUs (AMD EPYC).", "r²SCAN+rVV10 points that settle a saddle, and its search for lower states, in the DFT code, 5 runs (65 atoms): 60 to 114 s each on one H100.", "r²SCAN+rVV10 points that settle a minimum, and its search for lower states, in the DFT code, 4 runs (65 atoms): 57 to 81 s each on one H100.", "RPBE relaxation of a bulk metal in the DFT code (2 atoms): 9 s on 8 vCPUs (AMD EPYC).", "RPBE relaxation of a clean slab, 2 runs (64 atoms): 71 to 881 s each on 16 vCPUs (Intel Xeon, Intel Xeon 6975P-C).", "RPBE single point of a clean slab, with the search for lower states, in the DFT code (64 atoms): 1,056 s on 16 vCPUs (AMD EPYC 9755).", "RPBE states of a free atom in the DFT code (1 atoms): 9 s on 8 vCPUs (AMD EPYC).", "RPBE points that settle a saddle, and its search for lower states, in the DFT code, 6 runs (65 atoms): 52 to 166 s each on one H100.", "RPBE points that settle a minimum, and its search for lower states, in the DFT code, 3 runs (65 atoms): 82 to 108 s each on one H100."]}